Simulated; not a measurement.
{"formula": "CsCeAuTe3", "space_group": "Cmcm", "property": "band gap", "method": {"name": "HSE06, without phonons or spin–orbit coupling, but for the values that name the coupling", "program": "dft", "known_error": "In our three tests on gaps that end in an empty f level, HSE06 without spin–orbit coupling lay 0 to 1.1 eV above the measured optical gap."}, "notes": ["The change that spin–orbit coupling makes to the gap is from HSE06 made self-consistent with it.", "Coordinates of k are in the reciprocal axes of the conventional cell.", "The remaining notes are on the crystal's structure and ground state.", "r²SCAN leaves the 4f electron of trivalent Ce at the Fermi level, which can make an insulator a metal. A partly filled 4f shell has several states in r²SCAN, and a calculation can end in one that is up to 0.1 eV per atom above the lowest."], "caution": "The crystal's structure or ground state is in some doubt; see the notes after the results.", "structure": {"cell": {"a": 4.434, "b": 16.699, "c": 11.461}, "sites": [["Cs", "4c", 0, 0.251, 0.25], ["Ce", "4a", 0, 0, 0], ["Au", "4c", 0, 0.5379, 0.25], ["Te", "4c", 0, 0.9354, 0.25], ["Te", "8f", 0, 0.3743, 0.5483]], "relaxed_in": "r²SCAN+rVV10", "starting_structure": "a guess, made by putting other elements into another crystal's structure, and relaxing or resizing it with learned potentials"}, "values": {"band_gap_eV": 0.93, "gap_type": "indirect", "valence_top_at": "Γ", "conduction_bottom_at": "zone-boundary point k = (0.5, 0.5, 0)", "least_direct_gap_eV": 1.2, "least_direct_gap_at": "Γ", "band_gap_with_spin_orbit_eV": 0.8, "least_direct_gap_with_spin_orbit_eV": 1.04}, "ground_state": {"method": "r²SCAN+rVV10", "program": "dft", "energy_above_hull_meV_per_atom": 1, "band_gap_eV": 0.46, "band_gap_with_spin_orbit_eV": 0.34, "magnetic_order": "none"}, "notes_on_the_results": {"notes": ["The coupling changes the ground state's gap by at most a third, and on average narrows its direct gaps by under a third of the least one, so the bands are taken not to be inverted by it.", "The remaining notes are on the crystal's structure and ground state.", "Its Ce comes out tetravalent, with no moment, which is doubtful in a compound without N, O, F or Cl: in our tests Ce was trivalent in all 30 such compounds that had a gap and a measured structure, though most of their formulas ask for that. So the real crystal, if it exists, may have moments on Ce, and then a narrower gap or none, whatever the method's usual error."]}, "run_times": {"this_property": ["HSE06 single point with band energies (12 atoms, 48 k-points, bands at 3 k-points): 3.3 min on 32 vCPUs (Intel Xeon).", "HSE06 single point with band energies, 2 runs (12 atoms, bands at 6 k-points): 2.8 min (12 k-points) and 7.1 min (24 k-points) on 16 vCPUs (Intel Xeon).", "HSE06 single point (12 atoms, 48 k-points): 3.1 min on 32 vCPUs (Intel Xeon).", "HSE06 single point, 2 runs (12 atoms): 1.7 min (12 k-points) and 2.0 min (24 k-points) on 16 vCPUs.", "HSE06+SOC single point with band energies (12 atoms, 24 k-points, bands at 1 k-point): 41 min on 16 vCPUs (Intel Xeon).", "Together these used 18 vCPU-hours."]}}